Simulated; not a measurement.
{"formula": "CaLaFeWO6", "space_group": "P1", "property": "refractive index and optical absorption", "method": {"name": "r²SCAN+U by independent particles, moved to HSE06's gap, without excitons, local fields, phonons or spin–orbit coupling", "program": "dft", "known_error": "We have no test on magnets, and in our tests on 54 other crystals with direct gaps over 1.2 eV, it missed the refractive index measured below the gap by 3% on average."}, "notes": ["Those differ slightly, which adds to the error of any difference between the runs, and can by itself fail a check.", "In a magnet one shift for all transitions is crude, and those within an ion's own shell, which colour many such crystals, are missing. If p, d or f levels of W form a band edge, spin–orbit coupling mixes them, which can brighten a weak or forbidden transition, though not one that parity forbids, and can shrink the spread between polarisations. r²SCAN+U misplaces the f levels of La, so the transitions from or to them are unreliable.", "Spin–orbit coupling, which is left out, may change the gap and this spectrum.", "The onsets share the error of HSE06's gap. In our tests on 44 magnetic insulators of 3d metals, HSE06 missed the measured gap, mostly an edge of absorption, by 0.7 eV on average, and was usually too wide.", "Coordinates of k are in the reciprocal axes of the conventional cell.", "The remaining notes are on the crystal's structure and ground state.", "The gap in r²SCAN+U may be too narrow, but a U on Mo or W can also open a gap in a crystal that is really a metal.", "The magnetic orders were compared without spin–orbit coupling, which is strong on W, and can change which is lowest.", "r²SCAN+U can choose the wrong magnetic order, or give one to a crystal that really has none."], "caution": "Some of these results are doubtful; see the notes after them.", "values": {"refractive_index_at_long_wavelengths": 2.26, "electronic_permittivity": 5.11, "refractive_index_at_589_nm": 2.47, "refractive_index_at_589_nm_by_polarisation": {"at 46° from a": 2.38, "at 21° from c": 2.47, "at 47° from b": 2.55}, "birefringence_at_long_wavelengths": 0.062, "birefringence_at_589_nm": 0.166, "abbe_number": null, "onset_of_direct_absorption_at_1_per_μm_eV": 2.12, "onset_above_band_gap_eV": 0.71, "onset_of_direct_absorption_at_10_per_μm_eV": 3.36, "direct_absorption_at_589_nm_per_μm": 0.91, "efficiency_of_an_ideal_solar_cell_0.5_μm_thick_by_direct_absorption_percent": 18.9}, "structure": {"cell": {"a": 5.549, "b": 5.737, "c": 7.852, "alpha": 90.44, "beta": 90.44, "gamma": 91.84}, "sites": [["Ca", "1a", 0, 0, 0], ["Ca", "1a", 0.49, 0.3884, 0.4944], ["La", "1a", 0.4642, 0.4913, 0], ["La", "1a", 0.9483, 0.8971, 0.5006], ["Fe", "1a", 0.4726, 0.9445, 0.2471], ["Fe", "1a", 0.9724, 0.4453, 0.7486], ["W", "1a", 0.4714, 0.9479, 0.7497], ["W", "1a", 0.9774, 0.4418, 0.2506], ["O", "1a", 0.075, 0.4695, 0.4825], ["O", "1a", 0.1733, 0.7361, 0.1956], ["O", "1a", 0.1773, 0.746, 0.7977], ["O", "1a", 0.2634, 0.2462, 0.2027], ["O", "1a", 0.2739, 0.2251, 0.8046], ["O", "1a", 0.3798, 0.976, 0.5147], ["O", "1a", 0.5777, 0.9226, 0.9803], ["O", "1a", 0.6605, 0.6621, 0.6915], ["O", "1a", 0.6871, 0.6338, 0.2955], ["O", "1a", 0.7604, 0.1574, 0.6978], ["O", "1a", 0.7728, 0.1528, 0.2983], ["O", "1a", 0.8877, 0.4112, 0.0148]], "relaxed_in": "r²SCAN+U (U = 2.5 eV on Fe and 3 eV on W)", "starting_structure": "a calculated one from the Materials Project"}, "ground_state": {"method": "r²SCAN+U", "program": "dft", "energy_above_hull_meV_per_atom": 51, "magnetic_order": "ferrimagnetic"}, "notes_on_the_results": {"notes": ["Every transition is moved down by 0.02 eV, which makes the least direct gap 1.43 eV, as in HSE06. The band gap in HSE06 is 1.40 eV, and without a phonon or the flip of a spin nothing is absorbed between the two.", "The transition across r²SCAN+U's least direct gap, at the zone-boundary point k = (0.5, −0.5, 0), is forbidden or nearly so: its Kane energy 2|p|²/m is under 0.01 eV. No transition at that point up to 3.0 eV higher has a mean Kane energy of 1 eV.", "Direct absorption that is under 1 per μm, but can still matter in a thick piece, begins at the least direct gap of 1.43 eV.", "Some polarisation reaches 1 per μm at 1.67 eV, and at 2.23 eV all of them do, a spread of 0.55 eV. The first polarisation lies at 40° from a and the last at 15° from c, 81° apart. In between, the strongest absorption falls back to 1.6 per μm, at 2.10 eV.", "Up to 8 eV, the mean ε₂, smoothed, has peaks of 1.2 at 2.3 eV, 1.5 at 3.6 eV, 4.8 at 5.4 eV and 4.4 at 6.4 eV.", "Light of 589 nm lies above the direct gap, so the index there is the real part of a complex one, which we haven't tested and which can change fast with the wavelength. The mean index doesn't rise from 656 nm to 486, where it is 2.39 and 2.37, so it has no Abbe number.", "Sunlight (AM1.5G) offers 32.7 mA/cm² above the band gap of 1.40 eV, of which a film 500 nm thick on a mirror, with no reflection at its front, absorbs 18.8. With only the radiative loss of a perfect absorber with that gap, a film's efficiency would be 18.9%.", "HSE06 can hold up moments and open a false gap in a compound of a 4d or 5d metal that is really a metal, as many ruthenates and molybdates are.", "The remaining notes are on the crystal's structure and ground state.", "The lowest calculated mixture of competing phases rests on the fitted energy of Fe, with which that metal's compounds are usually off by 0.1 eV for each of its atoms, and seldom by over 0.3. Alloys and other metal-rich compounds of Fe are left out in r²SCAN+U, and one of them might lower the mixture.", "Its opposed Fe and W moments are equal, as in an antiferromagnet, and it counts as ferrimagnetic only because no symmetry relates their sites."]}, "run_times": {"this_property": ["HSE06 single point with band energies (20 atoms, 36 k-points, bands at 9 k-points, spin-polarised): 5.7 min on 16 vCPUs (AMD EPYC).", "PBEsol+U single point, 2 runs (20 atoms, 12 k-points, spin-polarised): 13 to 18 s each on 4 vCPUs.", "PBEsol+U search for the lowest filling of the orbitals (20 atoms, 12 k-points, spin-polarised, light settings): 73 s on 4 vCPUs (AMD EPYC 9R45).", "HSE06 single point with band energies (20 atoms, 36 k-points, bands at 9 k-points, spin-polarised): 10 min on 16 vCPUs (AMD EPYC).", "r²SCAN+U single point with independent-particle optics, 2 runs (20 atoms, 196 k-points, spin-polarised): 4.7 min (1 k-point for the optics, 80 empty bands) and 25 min (110 empty bands) on 16 vCPUs (AMD EPYC).", "Together these used 12 vCPU-hours."]}}